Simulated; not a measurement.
{"formula": "Sr2RhO3", "space_group": "Immm", "property": "surface energy and band edges", "of": {"face": "(1 0 1)", "termination": "Sr, with O at 0.66 Å beneath it as cut"}, "method": {"name": "r²SCAN on a slab, with HSE06 for the band edges that are marked so", "program": "dft", "known_error": "Magnets with a gap are untested, and on ten faces of other crystals ionisation energies were on average 0.8 eV too low in r²SCAN and 0.4 eV off in HSE06, and up to 1.7 and 1.1 too low."}, "notes": ["The slab was started in the crystal's magnetic order, and no other was tried at the face.", "The moments are sizes, for each element's outermost atoms, however deep those lie. Each is within a sphere whose radius is about 0.4 of its atom's shortest bond, so a change in that bond at the face changes the value by that alone.", "The cut breaks 23.2 Sr–O (2.63 to 2.65 Å) bonds per nm², for the two new faces together.", "The slab's atoms weren't shaken in DFT, so any distortion that orders the orbitals at the face may have been missed. In our tests with a U on six faces whose ions have a choice of orbitals, shaking lowered two surface energies, by 12 and 23%.", "The slab is bare and stoichiometric. A learned potential (PET-OMat) chose its cut and starting positions, from which r²SCAN relaxed it, with its middle held. A reconstruction may have been missed.", "The remaining notes are on the crystal's structure and ground state.", "r²SCAN can choose the wrong magnetic order, or give one to a crystal that really has none."], "caution": "Some of these results are doubtful; see the notes after them.", "values": {"surface_energy_J_per_m2": 1.19, "ionisation_energy_eV": 2.01, "electron_affinity_eV": 1.79, "ionisation_energy_hse06_eV": 2.39, "electron_affinity_hse06_eV": 0.98, "gap_at_face_eV": 0.21, "tensile_surface_stress_averaged_over_directions_N_per_m": 0.4, "outer_atoms_move_out_from_slab_middle_A": {"Sr": -0.24}, "moment_within_spheres_of_topmost_atoms_μB": {"Rh": 0.46}, "their_moment_within_spheres_in_the_crystal_μB": {"Rh": 0.44}}, "structure": {"cell": {"a": 3.61, "b": 3.837, "c": 12.987}, "sites": [["Sr", "4i", 0, 0, 0.3511], ["Rh", "2a", 0, 0, 0], ["O", "2d", 0.5, 0, 0.5], ["O", "4i", 0, 0, 0.1609]], "relaxed_in": "r²SCAN", "starting_structure": "a calculated one from the Alexandria database", "slab": {"atoms": 120, "thickness_A": 17.4, "surface_cell": {"a": 7.01, "b": 15.03, "gamma": 79.2}}}, "ground_state": {"method": "r²SCAN", "program": "dft", "energy_above_hull_meV_per_atom": 14, "magnetic_order": "antiferromagnetic"}, "notes_on_the_results": {"notes": ["Those differ slightly, which adds to the error of any difference between the runs, and can by itself fail a check.", "In HSE06 the crystal and the slab may have their open shells in different states, so its band edges are less sure.", "The remaining notes are on the crystal's structure and ground state.", "In its magnetic order, a distortion shifts atoms by up to 0.02 Å, which is averaged out in the structure that is given.", "Without a U, the gap in r²SCAN of a compound with moments on an open d shell can be several times too narrow.", "The ground state leaves out spin–orbit coupling, which is strong on Rh, and can change or remove the moments, and with them the order and any gap."]}, "run_times": {"this_property": ["The learned potential PET-OMat, first guess at the structure, which DFT may not use (24 atoms): 14 s on 4 vCPUs (Intel Xeon).", "The learned potential PET-OMat, screening and relaxations of candidate slabs, 4 runs: from 61 s (at most 96 atoms, 1 face) to 3.6 min (at most 200 atoms, 5 faces) on 16 vCPUs, summing to 8.9 min.", "r²SCAN relaxation in a fixed cell, 6 runs (spin-polarised, cell with vacuum): from 44 s (48 atoms, 14 k-points, 4 steps) to 11 min (144 atoms, 8 k-points, 7 steps) on 16 vCPUs, summing to 29 min.", "r²SCAN single point, 16 runs (spin-polarised): from 23 s (24 atoms, 80 k-points) to 8.2 min (144 atoms, 8 k-points, cell with vacuum) on 16 vCPUs, summing to 40 min.", "r²SCAN single point with band energies, 5 runs (spin-polarised): from 11 s (24 atoms, 100 k-points, bands at 1 k-point) to 15 min (144 atoms, 8 k-points, bands at 11 k-points, cell with vacuum) on 16 vCPUs, summing to 33 min.", "r²SCAN single point with band energies (24 atoms, 24 k-points, bands at 1 k-point, spin-polarised): 16 s on 4 vCPUs (AMD EPYC).", "HSE06 single point with band energies, 2 runs (24 atoms, 24 k-points, bands at 7 k-points, spin-polarised): 64 s to 2.3 min each on 16 vCPUs (AMD EPYC).", "PBEsol+U single point, 2 runs (24 atoms, 12 k-points, spin-polarised): 16 to 18 s each on 4 vCPUs (AMD EPYC).", "PBEsol+U search for the lowest filling of the orbitals (24 atoms, 12 k-points, spin-polarised, light settings): 8.3 min on 4 vCPUs (AMD EPYC).", "HSE06 single point, 3 runs (spin-polarised, cell with vacuum): from 13 min (48 atoms, 10 k-points) to 25 min (96 atoms, 3 k-points) on 16 vCPUs (AMD EPYC), summing to 53 min.", "HSE06 single point (72 atoms, 6 k-points, spin-polarised, cell with vacuum): 23 min on 32 vCPUs (Intel Xeon).", "r²SCAN single point (144 atoms, 8 k-points, spin-polarised, cell with vacuum): 52 min on 32 vCPUs (AMD EPYC).", "r²SCAN relaxation in a fixed cell (96 atoms, 8 k-points, spin-polarised, cell with vacuum, 10 steps): 4.2 h on 16 vCPUs (AMD EPYC).", "r²SCAN relaxation in a fixed cell (144 atoms, 8 k-points, spin-polarised, cell with vacuum, 12 steps): 7.0 h on 32 vCPUs (Intel Xeon).", "Together these used 377 vCPU-hours.", "These runs were for 4 cuts of its faces together."]}}